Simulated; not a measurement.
{"formula": "Ag(O2)F", "space_group": "Cmcm", "property": "magnetic ground state among collinear orders", "method": {"name": "r²SCAN+rVV10", "program": "dft", "known_error": "On insulators without a U in our tests, it told rightly whether a magnet has a net moment or is an antiferromagnet in 124 of 135, missed measured ordered moments by 0.4 μB on average, and gave an order to 9 of 22 that really have none. Its competing phases and elements may have used any of our builds. Put on one zero, their energies agreed within 0.13 meV per atom in nine of ten, but about one magnetic run in fifty ended in another state."}, "notes": ["The moments are spins alone, and a site's is that within a sphere whose radius is about 0.4 of its atom's shortest bond.", "Where the moments lie on non-metals, the gap in r²SCAN+rVV10 can be far narrower than a hybrid functional's."], "caution": "Some of these results are doubtful; see the notes after them.", "structure": {"cell": {"a": 4.219, "b": 11.261, "c": 4.365}, "sites": [["Ag", "4c", 0, 0.166, 0.25], ["O", "8g", 0.1441, 0.4435, 0.25], ["F", "4c", 0, 0.7129, 0.25]], "relaxed_in": "r²SCAN+rVV10", "starting_structure": "a calculated one from the Materials Project"}, "values": {"magnetic_order": "antiferromagnetic", "kind_of_order_is_decided_in_this_method": true, "net_moment_μB_per_formula_unit": 0.0, "site_moments_μB": {"O": [0.5, -0.5]}, "list_of_orders": [{"order": "the ground state's order (spins opposed in all of the O–O pairs at 2.53 Å, all at 3.00 Å, none at 4.92 Å and half at 4.95 Å)", "energy_meV_per_magnetic_atom": -82}, {"order": "spins opposed in all of the O–O pairs at 2.53 Å, none at 3.00 Å, all at 4.92 Å and all at 4.95 Å", "energy_meV_per_magnetic_atom": -82}, {"order": "spins opposed in all of the O–O pairs at 2.53 Å, none at 3.00 Å, all at 4.92 Å and none at 4.95 Å", "energy_meV_per_magnetic_atom": -82}, {"order": "spins opposed in half of the O–O pairs at 2.53 Å, all at 3.00 Å, half at 4.92 Å and half at 4.95 Å", "energy_meV_per_magnetic_atom": -42}, {"order": "parallel spins", "energy_meV_per_magnetic_atom": 0}]}, "ground_state": {"method": "r²SCAN+rVV10", "program": "dft", "energy_above_hull_meV_per_atom": 70}, "notes_on_the_results": {"notes": ["By their coarse meshes of k-points, the list's energies can be several meV off.", "The crystal's relaxation moved far from the starting structure.", "The crystal's relaxation began in space group C2/m with 8 atoms in the primitive cell, and ended within 0.03 Å of the higher symmetry of space group Cmcm.", "Spins are parallel out to 1.22 Å, and opposed in all of the O–O pairs at 2.53 Å and in all at 2.80 Å.", "This is the lowest state found from 23 collinear starts. The list's distances and energies, per O, are from rougher runs with fewer k-points, on one structure close to the final one. With the two compared states relaxed and with the full k-points, this state lies 47 meV per O below parallel spins. The list leaves out further states, from +0.6 up.", "Parallel spins gain 36 meV per O over the state without moments, to which they first led, when they are relaxed from the opposed order's symmetrised structure and larger moments. That shifts atoms by up to 0.54 Å, and the gain includes any tilts or other moves that come with it. The comparison of the orders is with that state."]}}